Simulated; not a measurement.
{"formula": "C14H13AgBF4N5", "space_group": "P-1", "property": "electric field gradients and quadrupole couplings", "method": {"name": "r²SCAN+rVV10", "program": "dft", "known_error": "In our tests on 74 crystals, 83 quadrupole couplings of various elements lay typically 10% from the measured ones, and within 25% four times in five, though small ones can be far off."}, "notes": ["The gradients are for atoms at rest. Vzz is the tensor's principal value of largest size. A coupling is the size of eQVzz/h, for the isotope's tabulated quadrupole moment Q (Stone, IAEA, INDC(NDS)-0833, 2021). A site's number counts its element's sites in the structure's order.", "Our tests had no ²H, and no ¹⁴N in a molecule. Where water or a CH₃, NH₃ or NH₄ group turns, a measured coupling is an average, and can be far smaller.", "The remaining notes are on the crystal's structure and ground state.", "r²SCAN+rVV10 puts Cu's and Ag's filled d levels too high, so such a compound's gap is typically 0.6 to 1.1 eV too narrow, and can close."], "caution": "Some of these results are doubtful; see the notes after them.", "structure": {"cell": {"a": 7.238, "b": 9.537, "c": 11.893, "alpha": 74.94, "beta": 75.02, "gamma": 84.24}, "sites": [["Ag", "2i", 0.2096, 0.4817, 0.4755], ["B", "2i", 0.3135, 0.0918, 0.7938], ["C", "2i", 0.0585, 0.3456, 0.0913], ["C", "2i", 0.0947, 0.2878, 0.2094], ["C", "2i", 0.1192, 0.1388, 0.2549], ["C", "2i", 0.1066, 0.3801, 0.2809], ["C", "2i", 0.1455, 0.0886, 0.3701], ["C", "2i", 0.1507, 0.1869, 0.4366], ["C", "2i", 0.2042, 0.7673, 0.2112], ["C", "2i", 0.234, 0.8316, 0.0842], ["C", "2i", 0.3403, 0.7336, 0.5468], ["C", "2i", 0.3565, 0.5144, 0.6847], ["C", "2i", 0.3832, 0.8095, 0.6213], ["C", "2i", 0.4049, 0.5825, 0.7632], ["C", "2i", 0.4148, 0.7339, 0.7312], ["C", "2i", 0.4391, 0.4932, 0.8751], ["N", "2i", 0.0154, 0.4817, 0.057], ["N", "2i", 0.1351, 0.3314, 0.391], ["N", "2i", 0.1801, 0.716, 0.313], ["N", "2i", 0.3231, 0.5889, 0.5792], ["N", "2i", 0.488, 0.5511, 0.9491], ["H", "2i", 0.0676, 0.2716, 0.0335], ["H", "2i", 0.1135, 0.0642, 0.2014], ["H", "2i", 0.0933, 0.4967, 0.2475], ["H", "2i", 0.1022, 0.8875, 0.0654], ["H", "2i", 0.1625, -0.0265, 0.4077], ["H", "2i", 0.1709, 0.1535, 0.5271], ["H", "2i", 0.2757, 0.7475, 0.0342], ["H", "2i", 0.3194, 0.7867, 0.4585], ["H", "2i", 0.3419, 0.3976, 0.7077], ["H", "2i", 0.3483, 0.909, 0.0561], ["H", "2i", 0.3909, 0.9269, 0.5939], ["H", "2i", 0.4202, 0.3764, 0.895], ["H", "2i", 0.448, 0.7906, 0.7911], ["F", "2i", 0.1711, -0.0113, 0.8307], ["F", "2i", 0.2699, 0.1887, 0.8688], ["F", "2i", 0.3211, 0.1694, 0.6745], ["F", "2i", 0.491, 0.0214, 0.8007]], "relaxed_in": "r²SCAN+rVV10", "starting_structure": "a measured one from the Crystallography Open Database"}, "values": {"sites": {"Ag": {"Vzz_1e21_V_per_m2": -21.9, "asymmetry": 0.47}, "B": {"Vzz_1e21_V_per_m2": -0.051, "asymmetry": 0.78, "Vzz_axis": "at 16° to its shortest bond (to F)", "isotope": "11B", "quadrupole_coupling_size_MHz": 0.05, "highest_NQR_line_MHz": 0.027}, "C1": {"Vzz_1e21_V_per_m2": 3.61, "asymmetry": 0.13}, "C2": {"Vzz_1e21_V_per_m2": 2.72, "asymmetry": 0.27}, "C3": {"Vzz_1e21_V_per_m2": 4.21, "asymmetry": 0.07}, "C4": {"Vzz_1e21_V_per_m2": 3.22, "asymmetry": 0.79}, "C5": {"Vzz_1e21_V_per_m2": 2.98, "asymmetry": 0.06}, "C6": {"Vzz_1e21_V_per_m2": 3.03, "asymmetry": 0.97}, "C7": {"Vzz_1e21_V_per_m2": -4.26, "asymmetry": 0.01}, "C8": {"Vzz_1e21_V_per_m2": 2.29, "asymmetry": 0.08}, "C9": {"Vzz_1e21_V_per_m2": 3.21, "asymmetry": 0.85}, "C10": {"Vzz_1e21_V_per_m2": 3.29, "asymmetry": 0.82}, "C11": {"Vzz_1e21_V_per_m2": 3.07, "asymmetry": 0.1}, "C12": {"Vzz_1e21_V_per_m2": 2.71, "asymmetry": 0.25}, "C13": {"Vzz_1e21_V_per_m2": 4.3, "asymmetry": 0.16}, "C14": {"Vzz_1e21_V_per_m2": 3.63, "asymmetry": 0.15}, "N1": {"Vzz_1e21_V_per_m2": -10.3, "asymmetry": 0.06, "isotope": "14N", "quadrupole_coupling_size_MHz": 5.11, "highest_NQR_line_MHz": 3.91}, "N2": {"Vzz_1e21_V_per_m2": -5.96, "asymmetry": 0.16, "isotope": "14N", "quadrupole_coupling_size_MHz": 2.95, "highest_NQR_line_MHz": 2.33}, "N3": {"Vzz_1e21_V_per_m2": -6.83, "asymmetry": 0.06, "isotope": "14N", "quadrupole_coupling_size_MHz": 3.37, "highest_NQR_line_MHz": 2.58}, "N4": {"Vzz_1e21_V_per_m2": -6.25, "asymmetry": 0.19, "isotope": "14N", "quadrupole_coupling_size_MHz": 3.09, "highest_NQR_line_MHz": 2.47}, "N5": {"Vzz_1e21_V_per_m2": -10.3, "asymmetry": 0.08, "isotope": "14N", "quadrupole_coupling_size_MHz": 5.07, "highest_NQR_line_MHz": 3.9}, "H1": {"Vzz_1e21_V_per_m2": 2.62, "asymmetry": 0.05, "isotope": "2H", "quadrupole_coupling_size_MHz": 0.181, "highest_NQR_line_MHz": 0.138}, "H2": {"Vzz_1e21_V_per_m2": 2.86, "asymmetry": 0.06, "isotope": "2H", "quadrupole_coupling_size_MHz": 0.198, "highest_NQR_line_MHz": 0.151}, "H3": {"Vzz_1e21_V_per_m2": 2.78, "asymmetry": 0.05, "isotope": "2H", "quadrupole_coupling_size_MHz": 0.192, "highest_NQR_line_MHz": 0.147}, "H4": {"Vzz_1e21_V_per_m2": 2.72, "asymmetry": 0.03, "isotope": "2H", "quadrupole_coupling_size_MHz": 0.188, "highest_NQR_line_MHz": 0.142}, "H5": {"Vzz_1e21_V_per_m2": 2.93, "asymmetry": 0.05, "isotope": "2H", "quadrupole_coupling_size_MHz": 0.203, "highest_NQR_line_MHz": 0.155}, "H6": {"Vzz_1e21_V_per_m2": 2.7, "asymmetry": 0.08, "isotope": "2H", "quadrupole_coupling_size_MHz": 0.187, "highest_NQR_line_MHz": 0.144}, "H7": {"Vzz_1e21_V_per_m2": 2.68, "asymmetry": 0.05, "isotope": "2H", "quadrupole_coupling_size_MHz": 0.185, "highest_NQR_line_MHz": 0.141}, "H8": {"Vzz_1e21_V_per_m2": 2.78, "asymmetry": 0.08, "isotope": "2H", "quadrupole_coupling_size_MHz": 0.192, "highest_NQR_line_MHz": 0.148}, "H9": {"Vzz_1e21_V_per_m2": 2.66, "asymmetry": 0.08, "isotope": "2H", "quadrupole_coupling_size_MHz": 0.184, "highest_NQR_line_MHz": 0.142}, "H10": {"Vzz_1e21_V_per_m2": 2.75, "asymmetry": 0.03, "isotope": "2H", "quadrupole_coupling_size_MHz": 0.19, "highest_NQR_line_MHz": 0.144}, "H11": {"Vzz_1e21_V_per_m2": 2.84, "asymmetry": 0.05, "isotope": "2H", "quadrupole_coupling_size_MHz": 0.197, "highest_NQR_line_MHz": 0.15}, "H12": {"Vzz_1e21_V_per_m2": 2.6, "asymmetry": 0.04, "isotope": "2H", "quadrupole_coupling_size_MHz": 0.179, "highest_NQR_line_MHz": 0.136}, "H13": {"Vzz_1e21_V_per_m2": 2.75, "asymmetry": 0.02, "isotope": "2H", "quadrupole_coupling_size_MHz": 0.19, "highest_NQR_line_MHz": 0.144}, "F1": {"Vzz_1e21_V_per_m2": 14.2, "asymmetry": 0.02}, "F2": {"Vzz_1e21_V_per_m2": 14.1, "asymmetry": 0.02}, "F3": {"Vzz_1e21_V_per_m2": 14.2, "asymmetry": 0.06}, "F4": {"Vzz_1e21_V_per_m2": 14.1, "asymmetry": 0.02}}}, "ground_state": {"method": "r²SCAN+rVV10", "program": "dft", "energy_above_hull_meV_per_atom": 271, "magnetic_order": "none"}, "notes_on_the_results": {"notes": ["By Löwdin's projections, B's p orbital along the axis of Vzz holds 0.51 electrons, and the two across it 0.51 each on average. These counts move charge from anions to cations, so they compare only between sites with like neighbours, and to about 0.03 electron. In our tests an imbalance of under 0.2 electron followed the gradient poorly.", "Where the asymmetry is near 1, Vzz's sign and axis say little.", "The remaining notes are on the crystal's structure and ground state.", "Its volume ends 6% smaller than in the measured structure from which it began. The calculation leaves out thermal and zero-point expansion."]}, "run_times": {"this_property": ["r²SCAN+rVV10 single point with electric field gradients (76 atoms, 60 k-points): 45 s on 16 vCPUs (AMD EPYC).", "r²SCAN+rVV10 single point (76 atoms, 60 k-points): 62 s on 16 vCPUs (AMD EPYC).", "Together these used 29 vCPU-minutes."]}}